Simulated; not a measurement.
{"formula": "CaZn2Ga3", "space_group": "P6/mmm", "property": "orbital make-up of the electronic states", "method": {"name": "r²SCAN, with Löwdin's projections of the states", "program": "our DFT code", "known_error": "In our tests on 61 crystals, our DFT code and VASP agreed within 0.05 eV on a centre and 1 point on a share nine times in ten, but another choice of orbitals often changes a share by 10 to 60% of itself, and typically moves a centre by 0.1 eV, or by 0.3 for an early metal's d and 0.7 for a metal's p."}, "notes": ["Our DFT code projects the states on free atoms' orbitals, made orthogonal by Löwdin's method, and our own script averages over energy, so counts and shares are approximate.", "A shell's centre is the mean energy of the middle 80% of its filled states, over all its element's atoms, and its marks are the means around their 10% and 90% points. Its count includes its share of the bonds, so a formally empty shell has one too.", "In our tests against measurement (in arXiv:1505.05245 and arXiv:2007.11150), r²SCAN put the d states of Zn and Cd 1.6 to 3.2 eV too high.", "Energies are from the Fermi level, and states are counted down to −17 eV. A shell may have gaps between its marks, so its centre is a mean and needn't be a level. Weight in a distant band can pull a mark far out, and the centre too.", "Densities of states are of both spins, and are converged to about 5%, except beside narrow peaks and in dips. Those at the Fermi level are averaged over about 0.1 eV, so beside a steep edge they take in its tail.", "The rest of the states lies in shells that aren't named, such as most elements' outer s, or in no orbital, as between the atoms. Most metals' empty p shells aren't projected on, so their neighbours' counts and shares take in part of that weight.", "The empty d shell of Ca is projected on for the shares, and not for the counts.", "The d shell of Ca is wide enough to take in part of the neighbours' states, so its weight at the Fermi level can be too high."], "values": {"filled_shells": {"Zn 3d": {"electrons_per_atom": 9.9, "centre_eV": -8.13, "lower_mark_eV": -8.4, "upper_mark_eV": -7.8}, "Ga 4s": {"electrons_per_atom": 1.3, "centre_eV": -6.5, "lower_mark_eV": -10.3, "upper_mark_eV": -1.6}, "Ga 4p": {"electrons_per_atom": 2.8, "centre_eV": -3.74, "lower_mark_eV": -8.6, "upper_mark_eV": -0.8}}, "states_at_the_fermi_level_per_eV_per_atom": 0.32, "mean_states_per_eV_per_atom_in_ranges_from_the_fermi_level": {"−1.5 to 0 eV": 0.28, "−0.3 to 0 eV": 0.31, "0 to 0.3 eV": 0.36, "0 to 1.5 eV": 0.35}, "shares_at_the_fermi_level_percent": {"Ga 4p": 47, "Ga 4s": 17, "Ca 3d": 16, "Zn 3d": 1, "the rest": 19}, "states_at_the_fermi_level_per_eV_per_atom_of_its_element": {"Ca 3d": 0.31, "Zn 3d": 0.013, "Ga 4s": 0.11, "Ga 4p": 0.3}}, "structure": {"cell": {"a": 5.595, "c": 4.123}, "sites": [["Ca", "1a", 0, 0, 0], ["Zn", "2c", "1/3", "2/3", 0], ["Ga", "3g", 0.5, 0, 0.5]], "relaxed_in": "r²SCAN", "starting_structure": "a calculated one from the Alexandria database"}, "ground_state": {"method": "r²SCAN", "program": "our DFT code", "energy_above_hull_meV_per_atom": 135, "magnetic_order": "none"}, "notes_on_the_results": {"notes": ["Within 1.5 eV of the Fermi level the density of states, per eV and atom and averaged over about 0.1 eV, is highest (0.40) at the upper end of that range. Within 1.5 eV of the Fermi level it is lowest (0.25) at −0.75 eV."]}, "run_times": {"this_property": ["Our DFT code, r²SCAN single point with density of states, 2 runs (6 atoms, 576 k-points, 3,136-point k-mesh for the density of states): 43 to 59 s each on 4 vCPUs (Intel Xeon).", "Of these, the runs added for the analysis of the shells (methods run: r²SCAN) used 2.9 vCPU-minutes.", "Of these, the runs added for the analysis of the Fermi level (methods run: r²SCAN) used 3.9 vCPU-minutes.", "A calculation may also rest on runs that weren't added for it."]}}